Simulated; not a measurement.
{"formula": "RbFeCl3·2H2O", "space_group": "Pcca", "property": "relaxed structure and formation energy", "method": {"name": "r²SCAN+U (U = 2.5 eV on Fe)", "program": "dft", "known_error": "On oxides and halides with a U in our tests, it missed measured formation enthalpies by 0.03 eV per atom and volumes by 1% on average. Its competing phases and elements may have used any of our builds. Put on one zero, their energies agreed within 0.13 meV per atom in nine of ten, but about one magnetic run in fifty ended in another state."}, "notes": ["A learned potential took the relaxation's first steps, and DFT finished it. No distortion of lower symmetry was looked for, except any that an order of spins or orbitals brings, so the crystal may be unstable against one.", "The hull is built from a list of measured and predicted phases of these elements, in the same method. Most of those were relaxed by a learned potential and then loosely by DFT, which in a few left the potential's cell as it was.", "The energies of the metals with a U, and of O₂, F₂ and Cl₂, each have a shift that is fitted to measured formation enthalpies.", "The formation energy leaves out zero-point energy, which matters with so much hydrogen.", "A label such as H1 counts that element's sites, in the structure's order.", "The formation energy is relative to bcc Rb, Fe's fitted energy, O₂'s fitted energy, H₂ molecules and Cl₂'s fitted energy.", "Our list of phases has no other structure of this formula, so none was compared.", "In our tests on five chlorides and bromides, the gap in r²SCAN with a U was up to 1.5 eV too narrow.", "r²SCAN+U can choose the wrong magnetic order, or give one to a crystal that really has none."], "caution": "Some of these results are doubtful; see the notes after them.", "structure": {"cell": {"a": 8.923, "b": 6.907, "c": 11.308}, "sites": [["Rb", "4d", 0.25, 0, 0.1517], ["Fe", "4c", 0, 0.4693, 0.25], ["O", "8f", 0.0717, 0.3146, 0.8691], ["H", "8f", 0.0227, 0.3041, 0.9462], ["H", "8f", 0.1791, 0.299, 0.8835], ["Cl", "4e", 0.25, 0.5, 0.1486], ["Cl", "8f", 0.0869, 0.2129, 0.3904]], "relaxed_in": "r²SCAN+U (U = 2.5 eV on Fe)", "before_relaxation": {"source": "a measured one, of the deuterated compound, from the Crystallography Open Database", "space_group": "Pcca", "cell": {"a": 8.876, "b": 6.872, "c": 11.181}, "sites": [["Rb", "4d", 0.25, 0, 0.1493], ["Fe", "4c", 0, 0.4624, 0.25], ["O", "8f", 0.0761, 0.3144, 0.8721], ["H", "8f", 0.0251, 0.2992, 0.9467], ["H", "8f", 0.1873, 0.2941, 0.8875], ["Cl", "4e", 0.25, 0.5, 0.1473], ["Cl", "8f", 0.0871, 0.2011, 0.3851]]}}, "values": {"formation_energy_eV_per_atom": -1.365, "energy_above_hull_meV_per_atom": 0, "band_gap_eV": 3.38, "gap_is_direct": true, "least_direct_gap_eV": 3.38, "density_g_per_cm3": 2.7, "volume_Å3_per_atom": 15.84, "magnetic_order": "antiferromagnetic", "kind_of_order_is_decided_in_this_method": true, "net_moment_μB_per_formula_unit": 0.0, "dimensions_of_bonding": 3, "is_polar": false, "nearest_neighbours_Å": {"O–H": 0.98, "Fe–O": 2.11, "H–Cl": 2.17, "Fe–Cl": 2.5, "Rb–Cl": 3.38}, "neighbours": {"Rb": "8 Cl at 3.38 to 3.61 Å and 4 O (2 at 3.61 and 2 at 3.65 Å) [2 more O at 4.18 Å]", "Fe": "2 O at 2.11 Å (90° apart) and 4 Cl (2 at 2.50 and 2 at 2.52 Å) [FeO₂Cl₄ octahedron, angles 85 to 94°]", "O": "2 H at 0.98 Å (106° apart), 1 Fe at 2.11 Å and 2 Rb at 3.61 and 3.65 Å", "H1 and H2": "1 O at 0.98 Å, facing 1 Cl at 2.17 to 2.18 Å (O–H···Cl 167 to 168°)", "Cl1": "2 Fe at 2.52 Å (126° apart) and 2 Rb at 3.45 Å", "Cl2": "2 H at 2.17 and 2.18 Å (bonded to other atoms), 1 Fe at 2.50 Å and 3 Rb (1 at 3.38, 1 at 3.40 and 1 at 3.61 Å)"}, "lowest_mixture_of_other_formulas": [{"formula": "FeCl2·4H2O", "space_group": "P2_1/c", "share_of_atoms": 0.682, "formation_energy_eV_per_atom": -1.136, "structure_is_from": "Alexandria"}, {"formula": "Rb2FeCl4", "space_group": "I4/mmm", "share_of_atoms": 0.318, "formation_energy_eV_per_atom": -1.834, "structure_is_by_analogy": true}], "energy_above_that_mixture_meV_per_atom": -7}, "measured": ["Measured at an unlisted temperature: a = 8.876 Å, b = 6.872 Å and c = 11.181 Å (Basten et al., Physical Review B 18, 2179, 1978; COD 1524033). That crystal had deuterium in place of hydrogen. The relaxed volume is 2.2% larger. In the measured cell, the relaxed fractional coordinates put every atom within 0.10 Å of its measured place. One Fe atom's 2 nearest O in the measured crystal lie at a mean of 2.16 Å, and in the relaxed one the same atoms lie at a mean of 2.11 Å. Either the calculation or the measurement may be at fault, since published coordinates are often much less sure than the cell.", "Measured: volume 15.50 Å³/atom (diffraction)."], "notes_on_the_results": {"notes": ["In a separate calculation of its elastic constants at 0 K, a strain lowered the structure's energy, so it came out mechanically unstable. These values are for it undistorted.", "Through its 2 O and 4 Cl, Fe shares corners with 2 Fe (Fe–Cl–Fe 126°). That count leaves out Rb.", "The relaxed crystal is itself among the listed phases, one from the Materials Project, and the Materials Project or the COD lists a sample in its space group.", "Occupations of the d shells' natural orbitals, out of 1 for each spin, with U = 2.5 eV on Fe: Fe, majority 1.00 × 4, 0.99 and minority 0.99, 0.11, 0.10, 0.03, 0.02.", "The electrons with a U may settle in several states, and this is the lowest that a search found in this cell.", "The band gap is direct, at Γ."]}, "run_times": {"relaxation_and_ground_state": ["The learned potential PET-OMat, first guess at the structure, which DFT may not use (44 atoms): 9 s on 4 vCPUs (Intel Xeon).", "r²SCAN+U single point, 27 runs (spin-polarised): from 11 s (44 atoms, 16 k-points, light settings) to 48 s (44 atoms, 72 k-points) on 16 vCPUs (AMD EPYC), summing to 12 min.", "r²SCAN+U single point (44 atoms, 18 k-points, light settings): 24 s on 4 vCPUs (AMD EPYC).", "r²SCAN+U search for the lowest filling of the orbitals, 2 runs (44 atoms, 4 k-points, spin-polarised, light settings): 38 s to 5.8 min each on 4 vCPUs (AMD EPYC).", "r²SCAN+U relaxation (44 atoms, 18 k-points, spin-polarised, 5 steps): 25 s on 16 vCPUs (AMD EPYC).", "r²SCAN+U single point with band energies, 2 runs (44 atoms, 72 k-points, spin-polarised): 79 s (bands at 16 k-points) and 87 s (bands at 40 k-points) on 16 vCPUs (AMD EPYC).", "Together these used 4.5 vCPU-hours."]}}